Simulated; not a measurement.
{"material": "Pd(111) on LaScO₃(100) (orthorhombic perovskite structure)", "family": "metal films on oxides and halides", "design": {"metal": "Pd(111)", "substrate": "LaScO3(100)"}, "interface": "Pd(111) on LaScO₃(100) (orthorhombic perovskite structure)", "metal_structure": "fcc", "model": "A clean film on a clean face, at 0 K. It is strained to a common cell with at least six of its atoms to a layer, and never to a smaller one or a multiple of that, even where the two lattices match, so it usually meets the face at many different sites. The work of adhesion is the work to part them, or twice the metal's surface energy if that is less. The contact angle follows from it by the Young–Dupré equation.", "method": "r²SCAN+rVV10 with PAW at 450 eV, in the DFT code. The learned potential PET-MAD searched for the face's reconstruction and the film's placing, and DFT relaxed the lowest that it found, with the ceramic's lower half held and the film's outer layers rigid. There is no dipole correction. Each material's crystal and surface energy, and an insulator's band edges, were calculated once beforehand, and aren't among this design's timed runs.", "check_against_measurements": {"summary": "The work of adhesion was compared with published wetting, mostly read at second hand (Harding 1970, Ogino 1973, Li 1992, Gladkikh 2015, and others). Nearly all is of liquid drops, whose works were divided by 0.78, the median ratio of the liquids' measured tensions to the calculated surface energies. On 46 pairs, changes were 0.73 J/m² off, against 0.84 for predicting none, but changes of substrate alone were no better than predicting none, and Fe, Co and Ni on silica came out about 1 J/m² too low. So the least change is supported only for a change of metal. A single contact angle, fitted to all pairs, does better, at 0.60. Pairs that reacted in the laboratory were left out, though some are allowed here, such as Ti on MgO. The angle was not scored, and the height and the barrier are unchecked. Three pairs that were found later, on Y₂O₃ and BaTiO₃, were missed by 0.4 to 0.6 J/m², and leave those figures nearly as they are. Only 16 of the listed crystals were compared, so the rest are unchecked, as are films of Sb, Bi and compounds.", "properties": {"work of adhesion": {"bar": "missed, with an error in a change of 0.73 J/m² where at most 0.45 was allowed, and 73% of signs right where 80% were needed", "least_change_taken_as_resolved": "0.8 J/m²"}}, "failed": {"a work of adhesion's change between two substrates": "an error in a change of 0.68 J/m², against a bar of 0.45 and 0.60 for predicting no change"}}, "work_of_adhesion_J_per_m2": 1.45, "work_to_part_J_per_m2": 1.45, "work_to_part_before_sides_relax_J_per_m2": 1.61, "work_to_part_by_PET_MAD_J_per_m2": 1.14, "given_back_as_sides_relax_J_per_m2": {"film": 0.03, "ceramic": 0.13}, "contact_angle_degrees": 103, "metal_surface_energy_J_per_m2": 1.89, "ceramic_surface_energy_mean_of_both_faces_J_per_m2": 1.45, "first_layer_above_highest_ceramic_atom_angstrom": 1.95, "first_layer_to_nearest_ceramic_atom": {"Pd–O": {"least_angstrom": 2.04, "mean_angstrom": 2.77, "film_atoms": 14, "film_atoms_near_the_least": 4, "near_means_within_angstrom": 0.35}, "Pd–La": {"least_angstrom": 2.87, "mean_angstrom": 3.52, "film_atoms": 14, "film_atoms_near_the_least": 3, "near_means_within_angstrom": 0.35}, "Pd–Sc": {"least_angstrom": 3.04, "mean_angstrom": 3.5, "film_atoms": 14, "film_atoms_near_the_least": 8, "near_means_within_angstrom": 0.35}}, "in_the_top_angstrom_of_a_cell_of_the_bare_face": "4 O, 1 La and 2 Sc", "area_angstrom2": 91.4, "film_principal_strains": [0.0518, -0.0531], "angle_as_laid_between_film_shortest_in_plane_bond_and_face_shortest_repeat_degrees": 0.0, "k_mesh": [5, 2, 1], "electron_barrier_with_HSE06_edges_eV": 3.11, "ceramic_HSE06_gap_on_its_mesh_eV": 5.86, "barrier_range_over_the_middle_atoms_eV": 0.21, "barrier_definition": "The bulk's HSE06 conduction edge, lined up on the electrostatic potential at the slab's middle atoms, less the slab's r²SCAN+rVV10 Fermi level. The range is the span of those atoms' line-ups. That span is between single sites of a thin, relaxed slab, and isn't the mean's error. In 173 test designs the innermost atoms alone moved the mean by at most about 0.25 eV.", "bulk_HSE06_and_r2SCAN_edges_seconds_on_16_CPUs": 309, "crystals": ["LaScO₃ is indexed in Pnma, with a = 5.776 Å, b = 8.071 Å, c = 5.665 Å, as DFT relaxed it. It started from the Crystallography Open Database's entry 1532823, which PET-MAD relaxed first."], "structure_relaxed_by_PET_MAD": {"cell_angstrom": [[0.0, 5.665, 0.0], [-16.143, 0.0, 0.0], [0.0, 0.0, 30.211]], "elements": ["O", "O", "O", "O", "La", "La", "O", "O", "Sc", "Sc", "Sc", "Sc", "O", "O", "La", "La", "O", "O", "O", "O", "O", "O", "O", "O", "La", "La", "O", "O", "Sc", "Sc", "Sc", "Sc", "O", "O", "La", "La", "O", "O", "O", "O", "O", "O", "O", "O", "La", "La", "O", "O", "Sc", "Sc", "Sc", "Sc", "O", "O", "La", "La", "O", "O", "O", "O", "O", "O", "O", "O", "La", "La", "O", "O", "Sc", "Sc", "Sc", "Sc", "O", "O", "La", "La", "O", "O", "O", "O", "Pd", "Pd", "Pd", "Pd", "Pd", "Pd", "Pd", "Pd", "Pd", "Pd", "Pd", "Pd", "Pd", "Pd", "Pd", "Pd", "Pd", "Pd", "Pd", "Pd", "Pd", "Pd", "Pd", "Pd", "Pd", "Pd", "Pd", "Pd", "Pd", "Pd", "Pd", "Pd", "Pd", "Pd", "Pd", "Pd", "Pd", "Pd", "Pd", "Pd", "Pd", "Pd", "Pd", "Pd", "Pd", "Pd", "Pd", "Pd", "Pd", "Pd", "Pd", "Pd", "Pd", "Pd", "Pd", "Pd"], "positions_angstrom": [[-4.155, 0.891, 5.501], [-12.227, 0.891, 5.501], [-7.952, 0.891, 5.5], [-16.024, 0.891, 5.5], [-2.018, 0.109, 6.211], [-10.09, 0.109, 6.211], [-6.054, 3.338, 6.114], [-14.126, 3.338, 6.114], [-16.042, 2.668, 6.434], [-7.97, 2.668, 6.434], [-4.138, 2.668, 6.433], [-12.209, 2.668, 6.433], [-2.018, 2.457, 6.499], [-10.09, 2.457, 6.499], [-6.055, 5.635, 6.536], [-14.126, 5.635, 6.536], [-3.653, 4.466, 7.526], [-11.725, 4.466, 7.526], [-0.382, 4.466, 7.526], [-8.454, 4.466, 7.526], [-4.447, 1.719, 8.154], [-12.518, 1.719, 8.154], [-7.659, 1.718, 8.153], [-15.73, 1.718, 8.153], [-2.019, 2.933, 8.971], [-10.09, 2.933, 8.971], [-6.054, 5.099, 9.076], [-14.125, 5.099, 9.076], [-16.12, 5.636, 9.234], [-8.049, 5.636, 9.234], [-4.059, 5.636, 9.233], [-12.13, 5.636, 9.233], [-2.018, 0.529, 9.326], [-10.09, 0.529, 9.326], [-6.054, 2.774, 9.602], [-14.125, 2.774, 9.602], [-3.618, 3.99, 10.446], [-11.69, 3.99, 10.446], [-0.418, 3.99, 10.446], [-8.489, 3.99, 10.446], [-4.451, 1.144, 10.966], [-12.507, 1.152, 10.983], [-7.669, 1.147, 10.979], [-15.724, 1.151, 10.972], [-2.022, 5.601, 11.868], [-10.087, 5.605, 11.881], [-6.054, 3.351, 12.014], [-14.123, 3.364, 12.001], [-0.008, 2.821, 12.163], [-8.09, 2.81, 12.19], [-4.024, 2.803, 12.163], [-12.093, 2.82, 12.193], [-2.015, 2.273, 12.297], [-10.092, 2.274, 12.371], [-6.06, 0.068, 12.442], [-14.119, 0.073, 12.444], [-3.633, 4.515, 13.304], [-11.737, 4.575, 13.288], [-0.38, 4.566, 13.274], [-8.456, 4.538, 13.309], [-4.409, 1.626, 13.871], [-12.498, 1.674, 13.916], [-7.672, 1.627, 13.893], [-15.782, 1.69, 13.903], [-2.013, 2.797, 14.771], [-10.092, 2.793, 14.879], [-6.029, 5.216, 14.841], [-14.148, 5.249, 14.84], [-0.08, 5.608, 15.025], [-8.11, 5.572, 15.059], [-3.969, 5.558, 15.039], [-12.06, 5.601, 15.044], [-2.033, 0.499, 15.104], [-10.082, 0.461, 15.148], [-6.019, 2.846, 15.246], [-14.166, 2.896, 15.29], [-3.8, 3.719, 15.965], [-11.978, 3.756, 15.916], [-0.251, 3.809, 15.945], [-8.182, 3.712, 15.925], [-9.992, 2.359, 18.008], [-9.996, 5.273, 17.928], [-12.26, 3.992, 17.927], [-14.56, 2.718, 18.064], [-12.289, 6.819, 17.901], [-14.58, 5.603, 17.886], [-16.858, 4.343, 17.885], [-19.267, 3.262, 17.89], [-16.863, 7.171, 17.882], [-19.221, 6.099, 17.919], [-21.559, 4.898, 17.971], [-7.736, 3.65, 17.924], [-21.527, 7.646, 17.958], [-7.689, 6.492, 17.899], [-8.392, 2.154, 20.233], [-8.391, 4.993, 20.21], [-10.69, 3.776, 20.228], [-12.98, 2.525, 20.246], [-10.7, 6.587, 20.235], [-12.995, 5.341, 20.174], [-15.315, 4.152, 20.238], [-17.63, 2.928, 20.154], [-15.305, 6.956, 20.234], [-17.598, 5.732, 20.147], [-19.93, 4.582, 20.223], [-22.25, 3.382, 20.2], [-19.918, 7.407, 20.212], [-22.236, 6.214, 20.231], [-6.793, 1.914, 22.464], [-6.793, 4.746, 22.464], [-9.099, 3.533, 22.464], [-11.406, 2.319, 22.464], [-9.099, 6.365, 22.464], [-11.406, 5.151, 22.464], [-13.712, 3.937, 22.464], [-16.018, 2.723, 22.464], [-13.712, 6.77, 22.464], [-16.018, 5.556, 22.464], [-18.324, 4.342, 22.464], [-20.63, 3.128, 22.464], [-18.324, 7.174, 22.464], [-20.63, 5.96, 22.464], [-9.868, 2.184, 24.711], [-9.868, 5.016, 24.711], [-12.174, 3.802, 24.711], [-14.48, 2.588, 24.711], [-12.174, 6.635, 24.711], [-14.48, 5.421, 24.711], [-16.786, 4.207, 24.711], [-19.092, 2.993, 24.711], [-16.786, 7.039, 24.711], [-19.092, 5.825, 24.711], [-21.399, 4.612, 24.711], [-7.562, 3.398, 24.711], [-21.399, 7.444, 24.711], [-7.562, 6.23, 24.711]]}, "structure_relaxed_by_DFT": {"cell_angstrom": [[0.0, 5.665, 0.0], [-16.143, 0.0, 0.0], [0.0, 0.0, 30.211]], "elements": ["O", "O", "O", "O", "La", "La", "O", "O", "Sc", "Sc", "Sc", "Sc", "O", "O", "La", "La", "O", "O", "O", "O", "O", "O", "O", "O", "La", "La", "O", "O", "Sc", "Sc", "Sc", "Sc", "O", "O", "La", "La", "O", "O", "O", "O", "O", "O", "O", "O", "La", "La", "O", "O", "Sc", "Sc", "Sc", "Sc", "O", "O", "La", "La", "O", "O", "O", "O", "O", "O", "O", "O", "La", "La", "O", "O", "Sc", "Sc", "Sc", "Sc", "O", "O", "La", "La", "O", "O", "O", "O", "Pd", "Pd", "Pd", "Pd", "Pd", "Pd", "Pd", "Pd", "Pd", "Pd", "Pd", "Pd", "Pd", "Pd", "Pd", "Pd", "Pd", "Pd", "Pd", "Pd", "Pd", "Pd", "Pd", "Pd", "Pd", "Pd", "Pd", "Pd", "Pd", "Pd", "Pd", "Pd", "Pd", "Pd", "Pd", "Pd", "Pd", "Pd", "Pd", "Pd", "Pd", "Pd", "Pd", "Pd", "Pd", "Pd", "Pd", "Pd", "Pd", "Pd", "Pd", "Pd", "Pd", "Pd", "Pd", "Pd"], "positions_angstrom": [[-4.155, 0.891, 5.501], [-12.227, 0.891, 5.501], [-7.952, 0.891, 5.5], [-16.024, 0.891, 5.5], [-2.018, 0.109, 6.211], [-10.09, 0.109, 6.211], [-6.054, 3.338, 6.114], [-14.126, 3.338, 6.114], [-16.042, 2.668, 6.434], [-7.97, 2.668, 6.434], [-4.138, 2.668, 6.433], [-12.209, 2.668, 6.433], [-2.018, 2.457, 6.499], [-10.09, 2.457, 6.499], [-6.055, 5.635, 6.536], [-14.126, 5.635, 6.536], [-3.653, 4.466, 7.526], [-11.725, 4.466, 7.526], [-0.382, 4.466, 7.526], [-8.454, 4.466, 7.526], [-4.447, 1.719, 8.154], [-12.518, 1.719, 8.154], [-7.659, 1.718, 8.153], [-15.73, 1.718, 8.153], [-2.019, 2.933, 8.971], [-10.09, 2.933, 8.971], [-6.054, 5.099, 9.076], [-14.125, 5.099, 9.076], [-16.12, 5.636, 9.234], [-8.049, 5.636, 9.234], [-4.059, 5.636, 9.233], [-12.13, 5.636, 9.233], [-2.018, 0.529, 9.326], [-10.09, 0.529, 9.326], [-6.054, 2.774, 9.602], [-14.125, 2.774, 9.602], [-3.618, 3.99, 10.446], [-11.69, 3.99, 10.446], [-0.418, 3.99, 10.446], [-8.489, 3.99, 10.446], [-4.44, 1.14, 10.981], [-12.503, 1.151, 10.987], [-7.679, 1.146, 10.986], [-15.739, 1.147, 10.982], [-2.023, 5.606, 11.856], [-10.089, 5.607, 11.86], [-6.055, 3.341, 12.054], [-14.126, 3.35, 12.051], [-0.018, 2.819, 12.155], [-8.095, 2.813, 12.176], [-4.02, 2.808, 12.157], [-12.088, 2.822, 12.176], [-2.018, 2.283, 12.296], [-10.092, 2.283, 12.351], [-6.061, 0.063, 12.422], [-14.12, 0.07, 12.422], [-3.637, 4.512, 13.308], [-11.732, 4.559, 13.291], [-0.389, 4.545, 13.287], [-8.464, 4.534, 13.302], [-4.394, 1.643, 13.889], [-12.479, 1.677, 13.91], [-7.698, 1.643, 13.898], [-15.798, 1.687, 13.903], [-2.019, 2.812, 14.768], [-10.093, 2.802, 14.841], [-6.036, 5.227, 14.821], [-14.146, 5.268, 14.83], [-0.082, 5.608, 15.004], [-8.119, 5.58, 15.029], [-3.971, 5.572, 15.018], [-12.06, 5.607, 15.023], [-2.033, 0.503, 15.114], [-10.087, 0.46, 15.179], [-6.033, 2.871, 15.19], [-14.151, 2.911, 15.199], [-3.832, 3.744, 15.967], [-11.979, 3.764, 15.892], [-0.224, 3.803, 15.937], [-8.196, 3.731, 15.906], [-10.003, 2.417, 17.99], [-10.008, 5.34, 17.878], [-12.271, 4.037, 17.897], [-14.578, 2.773, 18.038], [-12.305, 6.872, 17.89], [-14.592, 5.66, 17.88], [-16.864, 4.39, 17.865], [-19.253, 3.291, 17.877], [-16.883, 7.219, 17.894], [-19.232, 6.136, 17.918], [-21.564, 4.94, 17.916], [-7.732, 3.678, 17.905], [-21.524, 7.687, 17.957], [-7.696, 6.528, 17.89], [-8.393, 2.162, 20.2], [-8.395, 5.002, 20.168], [-10.693, 3.797, 20.185], [-12.983, 2.541, 20.204], [-10.698, 6.596, 20.193], [-12.993, 5.354, 20.146], [-15.315, 4.177, 20.203], [-17.634, 2.949, 20.128], [-15.308, 6.974, 20.199], [-17.602, 5.742, 20.124], [-19.931, 4.582, 20.179], [-22.251, 3.399, 20.155], [-19.921, 7.408, 20.192], [-22.235, 6.21, 20.19], [-6.782, 1.892, 22.414], [-6.782, 4.724, 22.414], [-9.088, 3.51, 22.414], [-11.395, 2.296, 22.414], [-9.088, 6.343, 22.414], [-11.395, 5.129, 22.414], [-13.701, 3.915, 22.414], [-16.007, 2.701, 22.414], [-13.701, 6.747, 22.414], [-16.007, 5.533, 22.414], [-18.313, 4.32, 22.414], [-20.619, 3.106, 22.414], [-18.313, 7.152, 22.414], [-20.619, 5.938, 22.414], [-9.857, 2.162, 24.661], [-9.857, 4.994, 24.661], [-12.163, 3.78, 24.661], [-14.469, 2.566, 24.661], [-12.163, 6.612, 24.661], [-14.469, 5.398, 24.661], [-16.776, 4.185, 24.661], [-19.082, 2.971, 24.661], [-16.776, 7.017, 24.661], [-19.082, 5.803, 24.661], [-21.388, 4.589, 24.661], [-7.551, 3.376, 24.661], [-21.388, 7.422, 24.661], [-7.551, 6.208, 24.661]]}, "run_times": ["search of a film's placings with PET-MAD (136 atoms): 86 s on 16 vCPUs (AMD EPYC).", "r²SCAN+rVV10 relaxation of a slab, 5 runs (56 to 136 atoms): 47 to 505 s each on 16 vCPUs (AMD EPYC).", "r²SCAN+rVV10 levels of a slab (136 atoms): 144 s on 16 vCPUs (AMD EPYC)."]}